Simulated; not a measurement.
{"formula": "CaHAsO4·H2O", "space_group": "Pbcn", "property": "point defect", "of": {"defect": "As vacancy"}, "method": {"name": "r²SCAN+rVV10 supercell at one k-point, searched from several starting structures in PBEsol, corrected for its size, and set against HSE06's band edges", "program": "VASP 6.6.1, with our DFT code for the band edges and the permittivity, and pydefect 0.10.1 for the correction"}, "notes": ["Charges from +3 to −5 were calculated, in a supercell of 160 atoms whose images lie 10.5 Å apart. There, at one mean-value k-point, away from Γ, VASP relaxed 70 defect structures with PBEsol, and then, with r²SCAN+rVV10, the best at each charge that the defect held. A relaxation stops, often at its first step in the second functional, once it is predicted to gain under 4 meV more in the first or 8 meV in the second, and that gain is counted. One that runs out of steps may have up to 50 meV left. The size correction (after Kumagai and Oba) uses a static permittivity of 6.5 to 8.1 by axis.", "Only the nearest neighbours are listed, so longer bonds may be left out.", "The remaining notes are on the crystal's structure and ground state.", "The gap in r²SCAN+rVV10 is typically 20 to 30% too narrow, by our tests."], "caution": "Some of these results are doubtful; see the notes after them.", "values": {"stable_charges": null, "transition_levels": null, "formation_energy_with_fermi_level_at_valence_band_top_eV": null, "formation_energy_with_fermi_level_in_mid_gap_eV": null}, "structure": {"cell": {"a": 6.877, "b": 7.885, "c": 15.766}, "sites": [["Ca", "8d", 0.1238, 0.1844, 0.0459], ["H", "8d", 0.0841, 0.1254, 0.6498], ["H", "8d", 0.172, 0.0126, 0.2137], ["H", "8d", 0.1857, 0.236, 0.3118], ["As", "8d", 0.1258, 0.4393, 0.8875], ["O", "8d", 0.0438, 0.303, 0.577], ["O", "8d", 0.0448, 0.3677, 0.364], ["O", "8d", 0.1074, 0.0051, 0.6595], ["O", "8d", 0.2037, 0.0626, 0.465], ["O", "8d", 0.2181, 0.3533, 0.7943]], "relaxed_in": "r²SCAN+rVV10", "starting_structure": "a measured one from the Crystallography Open Database"}, "ground_state": {"method": "r²SCAN+rVV10", "program": "our DFT code", "energy_above_hull_meV_per_atom": 5, "magnetic_order": "none"}, "notes_on_the_results": {"notes": ["The band edges are HSE06's, by our DFT code, 6.3 eV apart. Aligned by the mean electrostatic potential, HSE06's valence-band top lies 0.81 eV below r²SCAN+rVV10's, and its conduction-band bottom 0.51 eV above r²SCAN+rVV10's, whose gap is 4.95 eV with the supercell's settings. Unless it is said below, a deep level stays put while those edges move, so its depth changes by that edge's shift.", "The defect's levels aren't settled, since at a charge of +3, 0, −1, −2 and −4 a run didn't finish or didn't settle.", "The study goes on without counting those runs of the defect, so none of the numbers below is settled. That leaves no calculated state at a charge of +3 and −4, though one there may be stable. It may lie far lower, so any formation energy below may be far too high, and any charge beyond those that were calculated is a guess. As the Fermi level rises through the gap, the defect's charge goes from +2 to 0, then −2, then −5. (+2/0) lies 1.93 eV above the valence-band top and 4.34 eV below the conduction-band bottom. It takes more than one electron at once (negative U), and there the charge +1 lies 0.56 eV higher. (0/−2) lies 3.29 eV above the valence-band top and 2.98 eV below the conduction-band bottom. It takes more than one electron at once (negative U), and there the charge −1 lies 0.20 eV higher. (−2/−5) isn't settled: at a charge of −4, a state that holds its hole may be missing. Whatever that state's energy, the charges −3 and −5 cross 4.72 eV above the valence-band top and 1.55 eV below the conduction-band bottom. The charge of −2 may not be stable at all, since the state at a charge of −4 may lie lower.", "At a charge of −5, one O atom nearby moves 1.3 Å, and then has 1 H at 0.97 Å, while 5 other O atoms move 0.6 to 1.2 Å. At a charge of −2, with one unpaired electron and 95% of the atoms' spin on two O, one O atom nearby moves 2.7 Å, into the empty site, and then has 1 O at 1.34 Å, while one other O atom moves 1.4 Å away from the site. At a charge of 0, with one unpaired electron and 98% of the atoms' spin on three O, one H atom nearby moves 2.5 Å, into the empty site, and then has 1 O at 0.96 Å, and 3 atoms have between them formed 2 O–O bonds of 1.35 Å. At a charge of +2, with one unpaired electron and 84% of the atoms' spin on three O, one O atom nearby moves 1.8 Å, and then has 1 O at 1.23 Å, while 3 other O atoms move 0.9 to 1.3 Å, and 4 atoms have between them formed 2 O–O bonds of 1.23 to 1.33 Å.", "Formation energy, not settled: 4.70 eV with the Fermi level in mid-gap (0.84 eV at the valence-band top and −5.72 eV at the conduction-band bottom), under the conditions of growth that favour the defect most, with a chemical potential, counted from the element at 0 K, of −2.40 eV for As, in equilibrium with O₂ gas at 1000 K and 1 bar, solid H₂O from the Materials Project, solid CaAs₂O₆ from the Materials Project and solid Ca₅(AsO₄)₃(OH) from the Materials Project. Under the conditions that favour it least, it costs 1.70 eV more. Where the energy is below zero, the defect would form until it had moved the Fermi level. These energies put the crystal 5 meV per atom above its competing phases of other formulas, which is within the functional's error, so it is taken as level with them, which narrows the chemical potentials' range or fixes them.", "At a charge of −1 the defect can capture an electron from the conduction-band bottom, which frees 3.18 eV. Its luminescence isn't settled, since with the atoms held the charge of −2 didn't stay on the defect, so these numbers are only for information. The atoms then rearrange, by 12.9 amu^½ Å in mass-weighted distance, and give 3.63 eV to phonons, which is more than that, so it gives off no light. Of that relaxation, 0.16 eV is the correction for the cell's size, mostly for the ions' polarisation beyond it. The motion and its forces are only those within the cell. An atom moves by 1.5 Å or more, so that distance is too long if a like site lies nearer. By the forces that set off that motion, the phonons' mean energy is 18 meV, and so the Huang–Rhys factor is 204. The two states' parabolas cross 0.01 eV up, which is the classical barrier to capture without light. Any error in HSE06's gap passes into these energies. This capture is at the level (−1/−2), 3.09 eV above the valence-band top and 3.18 eV below the conduction-band bottom. That isn't among the levels above, since the state at a charge of −1 misses being stable by 0.20 eV where it comes nearest. In that state, one H atom nearby moves 2.5 Å, into the empty site, and then has 1 O at 0.97 Å, and 3 atoms have between them formed 2 O–O bonds of 1.45 Å.", "At a charge of +3, +1, 0, −1, −2, −3, −4 and −5 at least one starting structure didn't settle, or rearranged the whole cell, and is left out. At a charge of −3 or above, the vacancy's holes can bond the anions around it in many ways. So further starting structures brought those anions together, or moved one towards the empty site. The most promising new structures, if any, were also relaxed in r²SCAN+rVV10, and count where it finds them clearly lower. A still lower one isn't ruled out. At a charge of −5 the correction for the cell's size is 4.3 eV. It takes the charge as a point, and hasn't been tested here at so high a charge, so what rests on that state is less sure than usual. Not every starting structure settled in the search for a distortion that traps a hole at a charge of −5, so a lower state at a charge of −4 may have been missed.", "These further numbers aren't settled. By r²SCAN+rVV10's own states, at +2, +1, 0, −1, −2, −3 and −5, (−2/−5) lies 1.48 eV below the conduction-band bottom. At a charge of −4 the search for a trapped hole found one that is bound by 5.45 eV, but without the hole that structure didn't settle. With a calculated band mass of 11 free-electron masses, a hydrogen-like model would bind the hole at a charge of −4 by roughly 66 eV, though it doesn't hold for so tight an orbit."], "on_the_method": {"known_error": "This sort of defect wasn't checked systematically, but donors' levels deeper than 0.1 eV were 0.4 eV from measured ones on average, and anion vacancies' 0.6 eV; formation energies were 0.5 eV off for Schottky and Frenkel pairs, nearly all in halides, and a like calculation of neutral oxygen vacancies was 0.8 eV off."}}, "run_times": {"this_property": ["Our DFT code, r²SCAN single point, 2 runs (80 atoms): 17 s (12 k-points) and 28 s (48 k-points) on 16 vCPUs (AMD EPYC).", "Our DFT code, r²SCAN single point with band energies, 3 runs (80 atoms): from 13 s (30 k-points, bands at 4 k-points) to 34 s (12 k-points, bands at 22 k-points) on 16 vCPUs (AMD EPYC), summing to 66 s.", "Our DFT code, HSE06 single point with band energies (80 atoms, 8 k-points, bands at 1 k-point): 3.0 min on 32 vCPUs (AMD EPYC).", "Our DFT code, r²SCAN DFPT Γ-point phonons, permittivity and Born charges with their ground state (80 atoms, 12 k-points, further k-points of its own for the field's response): 3.4 min on 16 vCPUs (AMD EPYC).", "pydefect, finite-size charge corrections, 118 runs: 1 to 13 s each on 4 vCPUs, summing to 5.7 min.", "Its runs, timed or not, include those on the perfect crystal, and any on an element, but not those behind its hull of competing phases."]}}